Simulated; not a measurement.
{"formula": "Ba8ZrTi7O24", "space_group": "I4mm", "property": "a calculation that gave no result", "of": {"calculation": "a search for hops in a learned potential", "settings": {"ion": "O", "by": "interstitial"}}, "method": {"name": "a search for hops in a learned potential, for the crystal as relaxed in r²SCAN", "program": "UPET 0.3.1, and the DFT code"}, "notes": ["The remaining notes are on the crystal's structure and ground state.", "The gap in r²SCAN is typically 20 to 30% too narrow, by our tests."], "structure": {"cell": {"a": 8.01, "c": 16.438}, "sites": [["Ba", "8c", 0.2455, 0.2455, 0], ["Ba", "8c", 0.2481, 0.2481, 0.2528], ["Zr", "2a", 0, 0, 0.6266], ["Ti", "2a", 0, 0, 0.1312], ["Ti", "2a", 0, 0, 0.3795], ["Ti", "2a", 0, 0, 0.8773], ["Ti", "4b", 0, 0.5, 0.1321], ["Ti", "4b", 0, 0.5, 0.381], ["O", "2a", 0, 0, 0.2433], ["O", "2a", 0, 0, 0.4918], ["O", "2a", 0, 0, 0.7503], ["O", "2a", 0, 0, 0.9914], ["O", "4b", 0, 0.5, 0.2431], ["O", "4b", 0, 0.5, 0.4911], ["O", "8d", 0.2487, 0, 0.1222], ["O", "8d", 0.2489, 0, 0.3712], ["O", "8d", 0.2512, 0, 0.8719], ["O", "8d", 0.2592, 0, 0.6199]], "relaxed_in": "r²SCAN", "starting_structure": "an ordered model of a disordered alloy, made by putting other elements into a structure from the Materials Project or the Crystallography Open Database and relaxing it with the learned potential PET-OMat"}, "ground_state": {"method": "r²SCAN", "program": "dft", "energy_above_hull_meV_per_atom": 5, "magnetic_order": "none"}, "notes_on_the_results": {"notes": ["No barrier is given for interstitial O, since the search in the learned potential failed to reach the saddle of a hop that may decide the barrier, and a second search, in PET-OMat, gave no sound path either. So DFT had no sound path to calculate. The search ran in the learned potential PET-MAD, in a supercell of 80 atoms that repeats every 10.0 Å, with the crystal's lattice held. The interstitial and its saddles were then relaxed again in a cell of 320 atoms (16.0 Å), whose energies are given. The potential has no notion of charge. In PET-MAD the perfect supercell is slightly unstable: relaxed from small random shifts, its atoms end up to 0.10 Å from their sites, and its energy falls by 2.6 meV per atom, or 0.21 eV in all. The hops are those of the distorted supercell, with one of each kind standing for the rest. The interstitial can rest in several forms. Form A is at (0.00, 0.42, 0.47), with 1 Ti at 1.93 Å and 1 O at 1.43 Å. Form B, which is 0.01 eV lower, is at (0.07, 0.50, 0.28), with 1 Ti at 1.96 Å and 1 O at 1.43 Å. Form C, which is as low, is at (0.00, 0.42, 0.22), with 1 Ti at 1.95 Å and 1 O at 1.43 Å. Form D, which is 0.03 eV higher, is at (0.00, 0.43, 0.03), with 1 Ti at 1.97 Å and 1 O at 1.43 Å. Form E, which is as low, is at (0.08, 0.19, 0.12), with 1 Ti at 1.92 Å and 1 O at 1.44 Å. Form F, which is 0.02 eV higher, is at (0.00, 0.08, 0.22), with 1 Ti at 1.94 Å and 1 O at 1.43 Å. Form G, which is 0.13 eV higher, is at (0.00, 0.30, 0.08), with 1 Ti at 1.96 Å and 1 O at 1.44 Å. Form H, which is 0.09 eV higher, is at (0.00, 0.19, 0.08), with 1 Ti at 1.93 Å and 1 O at 1.44 Å. Energies are counted from the interstitial's lowest form. The interstitial's lowest hops are one from form E to form G, in which 2 atoms move together, by 0.80 and 0.77 Å, with its saddle at 0.30 eV; one from form E to form H, in which 2 atoms move together, by 0.86 and 0.80 Å, at 0.36 eV; one from form H to form G, in which 2 atoms move together, by 0.86 and 0.77 Å, at 0.46 eV; one from form E to form E, in which 2 atoms move together, by 0.80 and 0.80 Å, at 0.50 eV; one from form B to form B, in which 2 atoms move together, by 0.77 and 0.77 Å, at 0.54 eV. Of 80 candidate hops, 11 were followed to a saddle. As the potential relaxes them, without DFT, the hops that it followed to a saddle cross the crystal along a, or along a like direction in a separate row at 0.86 eV, which is at best an upper limit. That figure doesn't count as a value. Halfway along, and roughly relaxed by the potential in the smaller cell, 4 hops whose saddles weren't reached lie at 0.15 eV, 0.17 eV, 0.19 eV and 0.20 eV. The search broke down there, so that is no result. 3 of their bands had their highest images at 25.87 eV, 21.76 eV and 19.23 eV when given up, which is no result either. The search was then repeated with PET-OMat as the potential. As the potential relaxes them, without DFT, the hops that it followed to a saddle cross the crystal in the ab plane at 0.47 eV, which is at best an upper limit. That figure doesn't count as a value. Halfway along, and roughly relaxed by the potential in the smaller cell, 2 hops whose saddles weren't reached lie at 0.11 eV and 0.14 eV. The search broke down there, so that is no result. Their bands had their highest images at 25.09 eV and 0.86 eV when given up, which is no result either. Every barrier, place, length and energy here, but the perfect crystal's, comes from structures that the learned potential relaxed and DFT didn't. Fixed settings of the search for hops, unless a run says otherwise: BFGS relaxes the defect's forms to 0.015 eV/Å or for 150 steps, whichever comes first. A band starts with 5 to 9 images between its ends, and has springs of 1 eV/Å² and the improved tangent. FIRE moves it to 0.3 eV/Å or for 25 steps, and then, with its top image climbing and looser limits for the others, to 0.04 eV/Å or for 80 steps. A band that passes a resting place is split there. A top image that hasn't settled is then moved on its own, by BFGS. A hop is given up if its ends relax to other places, if over 0.12 eV/Å is left on its top image, or if an atom jumps over 2.2 Å between images. In a larger cell BFGS relaxes each form and saddle to 0.01 eV/Å or for 110 steps, with a saddle kept from moving along its band. Any band still running 120 minutes into the search is stopped, and so is any relaxation at 180 minutes. Within one search, any second potential only recalculates the energies, with no atom moved, and its figures aren't given here."]}, "run_times": {"this_calculation": ["The learned potential PET-MAD, relaxations and nudged elastic bands for an interstitial's hops (81 atoms, at least 11 paths, minima and saddles relaxed again with 321 atoms): 2.1 h on 16 vCPUs (AMD EPYC).", "The learned potential PET-OMat, relaxations and nudged elastic bands for an interstitial's hops (81 atoms, at least 30 paths, minima and saddles relaxed again with 321 atoms): 2.1 h on 16 vCPUs (AMD EPYC).", "Together these used 66 vCPU-hours."]}}